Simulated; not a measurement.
{"material": "HfO2 with La on 6.25% of the cation sites and compensating vacancies on 1.56% of the O sites, with the dopants filling adjacent cation planes in turn, normal to the polar phase's c axis, stress-free", "wanted": "its permittivity, stiffness and piezoelectric constants", "series": ["HfO2 with 2 La on cation sites and 1 anion vacancy, in a cell of 32 formula units, stress-free: the dopants' arrangement changes", "HfO2 with 2 X on cation sites and 1 anion vacancy, in a cell of 32 formula units, with the dopants filling adjacent cation planes in turn, normal to the polar phase's c axis, stress-free: the element X changes", "HfO2 with 2n La on cation sites and n anion vacancies, in a cell of 32 formula units, with the dopants filling adjacent cation planes in turn, normal to the polar phase's c axis, stress-free: the number n changes"], "method": "Plane-wave PAW DFT in our DFT code, at 0 K, in a neutral periodic cell of 32 formula units, Hf30La2O63, with a smooth cutoff centred at 570 eV (510 in HSE06). Structures were searched with the learned potential PET-MAD, and relaxed on the forces of r²SCAN+rVV10. Vacancies and guest anions are on the lowest sites that a search of each stress-free phase found. The search for the tetragonal phase leans against forms in which Hf and Zr lose their eighth bond, so such a form can lie lower. The cell's edges are relaxed and its angles held, but for the monoclinic one. Values in r²SCAN, PBEsol, LDA and HSE06 are each relaxed again in that functional, on its own lattice. Gaps are between the last filled and the first empty level on four k-points that include Γ, after a search for lower electronic states. Optical permittivities and Born charges are by perturbation theory, on k-points that our DFT code refines. The ions' harmonic response, the stiffness and the Berry phases are by finite differences on the k-point (¼, ¼, ¼), and in HSE06 on those four points.", "definitions": "Permittivities are relative and at fixed strain, stiffnesses are at fixed field, and piezoelectric constants are the proper ones. All are those of one domain, with no part from moving walls, hopping defects or a change of phase. Axes 1, 2 and 3 are x, y and z, which lie along or near each cell's a, b and c. In the polar phase a is the long axis, and c points along the polarisation as counted from the fluorite structure. The tetragonal phase has a cell like the fluorite's, and its fourfold axis is that of its largest shift, which is usually a. d33f is along c, with the plane across it clamped. A mean is a third of the trace. The effective polar frequency is that at which one vibration with all the Born charges' strength would give the ions' part of the permittivity. The shifts are means along axis 3, for a field or a strain along it, and linearity is tested only there. Coordinations are Hoppe's effective ones.", "known_errors": ["Mean errors of r²SCAN+rVV10 against measurements at room temperature, with marks that were set beforehand: monoclinic and polar fluorites' static permittivity, 17% on 4 values (mark 25%); bulk yttria-stabilised zirconia's static permittivity, 21% on 4 values (mark 20%) and 44% on 1 change with doping, which misses; doped tetragonal and cubic films' static permittivity, 41% on 6 values (mark 25%), which misses; yttria-stabilised zirconia's optical permittivity, 9% on 1 value (mark 10%).", "For HfO2 and its alloys alone, the sizes were off by these amounts: static permittivity −31 to +145% (8 values).", "For ZrO2 and its alloys alone, the sizes were off by these amounts: static permittivity −11 to +27% (6 values); optical permittivity +9% (1 value).", "Laboratories differ by up to about half on these permittivities. Stiffnesses, piezoelectric constants, strained films and uncompensated vacancies weren't checked against measurements.", "Against denser k-meshes, in one or two doped cells, the semilocal permittivities, stiffnesses and e33 moved by 0.2% at most, and the shears' e by under 2%, but the one k-point splits tetragonal HfO2's two equal principal values by up to 6%.", "In 16 polar cells VASP, along our DFT code's patterns of shifts, differed on average by 2.9% in the ions' part of ε33, 3.7% in e33 and 0.6% in C33.", "In 3 doped hafnias, the standard deviation between two or three quasi-random arrangements was 0 to 2% in the monoclinic phase's mean static permittivity, 1 to 5% in the polar one's, 18 to 39% in the tetragonal one's and 7 to 43% in e33.", "In 5 doped zirconias, the standard deviation between two or three quasi-random arrangements was 0 to 1% in the monoclinic phase's mean static permittivity, 1 to 10% in the polar one's, 2 to 7% in the tetragonal one's and 3 to 32% in e33."], "doubts": ["Some of these results are doubtful; see the notes after them."], "phases": {"polar orthorhombic (Pca2₁)": {"mean_static_permittivity": {"r²SCAN+rVV10": 22.0, "r²SCAN": 22.8, "PBEsol": 23.3, "LDA": 22.0, "HSE06": 21.9}, "static_permittivity_11_22_33": {"r²SCAN+rVV10": [19.7, 23.1, 23.3], "r²SCAN": [20.2, 24.1, 24.0], "PBEsol": [20.9, 24.9, 24.0], "LDA": [19.9, 23.5, 22.5], "HSE06": [19.3, 23.0, 23.2]}, "mean_optical_permittivity": {"r²SCAN+rVV10": 4.73, "r²SCAN": 4.7, "PBEsol": 5.13, "LDA": 5.16, "HSE06": 4.4}, "e33_C_per_m2": {"r²SCAN+rVV10": -1.53, "r²SCAN": -1.41, "PBEsol": -1.45, "LDA": -1.59, "HSE06": -1.44}, "e31_C_per_m2": {"r²SCAN+rVV10": -1.63, "r²SCAN": -1.92, "PBEsol": -1.58, "LDA": -1.3, "HSE06": -1.96}, "e32_C_per_m2": {"r²SCAN+rVV10": -1.57, "r²SCAN": -1.56, "PBEsol": -1.51, "LDA": -1.49, "HSE06": -1.51}, "e15_C_per_m2": {"r²SCAN+rVV10": -0.25, "r²SCAN": -0.32, "PBEsol": -0.24, "LDA": -0.17, "HSE06": -0.33}, "e24_C_per_m2": {"r²SCAN+rVV10": 0.64, "r²SCAN": 0.63, "PBEsol": 0.66, "LDA": 0.68, "HSE06": 0.52}, "d33_pm_per_V": {"r²SCAN+rVV10": -2.6, "r²SCAN": -2.1, "PBEsol": -2.5, "LDA": -3.1, "HSE06": -2.2}, "d31_pm_per_V": {"r²SCAN+rVV10": -2.7, "r²SCAN": -4.1, "PBEsol": -2.8, "LDA": -1.4, "HSE06": -4.5}, "d32_pm_per_V": {"r²SCAN+rVV10": -2.2, "r²SCAN": -1.9, "PBEsol": -2.2, "LDA": -2.2, "HSE06": -1.6}, "d15_pm_per_V": {"r²SCAN+rVV10": -2.8, "r²SCAN": -3.8, "PBEsol": -2.9, "LDA": -1.8, "HSE06": -4.0}, "d24_pm_per_V": {"r²SCAN+rVV10": 7.1, "r²SCAN": 7.1, "PBEsol": 7.8, "LDA": 7.6, "HSE06": 5.7}, "d33f_pm_per_V": {"r²SCAN+rVV10": -4.15, "r²SCAN": -3.81, "PBEsol": -4.1, "LDA": -4.35, "HSE06": -3.84}, "C11_C22_C33_GPa": {"r²SCAN+rVV10": [377, 384, 367], "r²SCAN": [352, 383, 369], "PBEsol": [359, 369, 353], "LDA": [395, 387, 365], "HSE06": [345, 391, 375]}, "C23_C13_C12_GPa": {"r²SCAN+rVV10": [126, 108, 149], "r²SCAN": [124, 99, 138], "PBEsol": [123, 107, 144], "LDA": [131, 122, 163], "HSE06": [125, 94, 135]}, "C44_C55_C66_GPa": {"r²SCAN+rVV10": [90, 90, 125], "r²SCAN": [89, 84, 120], "PBEsol": [84, 83, 117], "LDA": [89, 92, 126], "HSE06": [91, 82, 119]}, "Hill_bulk_and_shear_moduli_GPa": {"r²SCAN+rVV10": [210, 109], "r²SCAN": [202, 106], "PBEsol": [203, 103], "LDA": [219, 109], "HSE06": [201, 107]}, "gap_eV": {"r²SCAN+rVV10": 3.69, "r²SCAN": 3.73, "PBEsol": 3.26, "LDA": 3.24, "HSE06": 4.8}, "lattice_constants_A": {"r²SCAN+rVV10": [5.253, 5.052, 5.075], "r²SCAN": [5.27, 5.065, 5.093], "PBEsol": [5.249, 5.052, 5.074], "LDA": [5.202, 5.012, 5.028], "HSE06": [5.269, 5.069, 5.096]}, "what_explains_them_in_r²SCAN+rVV10": {"volume_per_cation_site_A3": 33.67, "density_g_per_cm3": 10.234, "by_element": {"La": {"coordination": 5.9, "bond_A": 2.354, "bader_charge_e": 2.1, "mean_born_charge_e": 4.26, "shift_against_O_pm_per_MV_per_cm": 1.21, "shift_against_O_pm_per_percent_of_strain": -2.71}, "Hf": {"coordination": 6.7, "bond_A": 2.133, "bader_charge_e": 2.73, "mean_born_charge_e": 5.19, "shift_against_O_pm_per_MV_per_cm": 0.75, "shift_against_O_pm_per_percent_of_strain": -1.01}, "O": {"coordination": 3.4, "bond_A": 2.137, "bader_charge_e": -1.37, "mean_born_charge_e": -2.61}}, "largest_shear_stress_that_the_held_shape_leaves_GPa": 0.4, "anions'_mean_polar_shift_A": 0.293, "vacancies'_and_guest_anions'_sites": [{"what": "anion vacancy", "bonded_sites": ["Hf", "La", "La"], "nearest_dopant_A": 2.0}], "effective_polar_frequency_per_cm": 297, "ions'_part_of_the_permittivity_33": {"linear": 18.6, "between fields of ±1 MV/cm": 18.6}, "with_the_ions_clamped": {"e33_C_per_m2": 0.58, "C33_GPa": 428}, "ions'_part_of_e33_C_per_m2": {"linear": -2.11, "between strains of ±0.5%": -2.11}}}, "tetragonal (P4₂/nmc)": {"mean_static_permittivity": {"r²SCAN+rVV10": 29.2, "r²SCAN": 44.7, "PBEsol": 35.6, "LDA": 41.5, "HSE06": 30.6}, "static_permittivity's_principal_values": {"r²SCAN+rVV10": [24.8, 26.9, 36.1], "r²SCAN": [25.3, 29.9, 78.9], "PBEsol": [25.9, 30.0, 51.0], "LDA": [24.7, 27.4, 72.3], "HSE06": [24.2, 29.2, 38.4]}, "mean_optical_permittivity": {"r²SCAN+rVV10": 4.74, "r²SCAN": 4.71, "PBEsol": 5.14, "LDA": 5.17, "HSE06": 4.42}, "Hill_bulk_and_shear_moduli_GPa": {"r²SCAN+rVV10": [221, 91]}, "gap_eV": {"r²SCAN+rVV10": 4.68, "r²SCAN": 4.72, "PBEsol": 4.16, "LDA": 4.12, "HSE06": 5.91}, "lattice_constants_A": {"r²SCAN+rVV10": [5.156, 5.097, 5.108], "r²SCAN": [5.177, 5.109, 5.119], "PBEsol": [5.152, 5.095, 5.104], "LDA": [5.101, 5.052, 5.063], "HSE06": [5.177, 5.111, 5.118]}, "share_of_Hf_and_Zr_with_eight_bonds_of_those_that_vacancies_allow": {"r²SCAN+rVV10": 0.27, "r²SCAN": 0.3, "PBEsol": 0.3, "LDA": 0.3, "HSE06": 0.3}, "what_explains_them_in_r²SCAN+rVV10": {"volume_per_cation_site_A3": 33.56, "density_g_per_cm3": 10.268, "by_element": {"La": {"coordination": 7.9, "bond_A": 2.456, "bader_charge_e": 2.16, "mean_born_charge_e": 4.24, "shift_against_O_pm_per_MV_per_cm": 1.82}, "Hf": {"coordination": 6.7, "bond_A": 2.135, "bader_charge_e": 2.73, "mean_born_charge_e": 5.23, "shift_against_O_pm_per_MV_per_cm": 1.39}, "O": {"coordination": 3.4, "bond_A": 2.144, "bader_charge_e": -1.37, "mean_born_charge_e": -2.62}}, "largest_shear_stress_that_the_held_shape_leaves_GPa": 1.0, "anions'_mean_tetragonal_shift_along_a_b_c_A": [0.21, 0.03, 0.05], "vacancies'_and_guest_anions'_sites": [{"what": "anion vacancy", "bonded_sites": ["Hf", "Hf", "Hf", "La"], "nearest_dopant_A": 2.1}], "effective_polar_frequency_per_cm": 250, "ions'_part_of_the_permittivity_33": {"linear": 27.3, "between fields of ±1 MV/cm": 34.0}}}, "monoclinic (P2₁/c)": {"mean_static_permittivity": {"r²SCAN+rVV10": 17.8, "r²SCAN": 18.3, "PBEsol": 18.8, "LDA": 17.9, "HSE06": 17.8}, "static_permittivity's_principal_values": {"r²SCAN+rVV10": [14.9, 18.6, 20.0], "r²SCAN": [15.4, 19.0, 20.6], "PBEsol": [15.7, 19.4, 21.2], "LDA": [14.9, 18.6, 20.3], "HSE06": [15.2, 18.1, 20.1]}, "mean_optical_permittivity": {"r²SCAN+rVV10": 4.58, "r²SCAN": 4.53, "PBEsol": 4.94, "LDA": 4.98, "HSE06": 4.24}, "Hill_bulk_and_shear_moduli_GPa": {"r²SCAN+rVV10": [168, 94]}, "gap_eV": {"r²SCAN+rVV10": 3.94, "r²SCAN": 4.01, "PBEsol": 3.53, "LDA": 3.48, "HSE06": 5.14}, "lattice_constants_A": {"r²SCAN+rVV10": [5.28, 5.133, 5.216], "r²SCAN": [5.32, 5.158, 5.215], "PBEsol": [5.295, 5.141, 5.208], "LDA": [5.232, 5.091, 5.173], "HSE06": [5.335, 5.173, 5.206]}, "what_explains_them_in_r²SCAN+rVV10": {"angles_deg": [90.0, 90.0, 99.4], "volume_per_cation_site_A3": 34.87, "density_g_per_cm3": 9.881, "by_element": {"La": {"coordination": 5.7, "bond_A": 2.321, "bader_charge_e": 2.09, "mean_born_charge_e": 4.31, "shift_against_O_pm_per_MV_per_cm": 0.68}, "Hf": {"coordination": 6.7, "bond_A": 2.129, "bader_charge_e": 2.72, "mean_born_charge_e": 5.12, "shift_against_O_pm_per_MV_per_cm": 0.52}, "O": {"coordination": 3.4, "bond_A": 2.136, "bader_charge_e": -1.36, "mean_born_charge_e": -2.57}}, "largest_shear_stress_that_the_held_shape_leaves_GPa": 0.5, "vacancies'_and_guest_anions'_sites": [{"what": "anion vacancy", "bonded_sites": ["Hf", "La", "La"], "nearest_dopant_A": 2.1}], "effective_polar_frequency_per_cm": 334, "ions'_part_of_the_permittivity_33": {"linear": 13.9, "between fields of ±1 MV/cm": 13.9}}}}, "changes": {"from": "HfO2 with La on 6.25% of the cation sites and compensating vacancies on 1.56% of the O sites, stress-free", "the polar phase's mean static permittivity": {"r²SCAN+rVV10": 0.0, "r²SCAN": 0.0, "PBEsol": 0.0, "LDA": 0.0, "HSE06": -0.1, "methods_agree_on_the_sign": "too close to tell"}, "the polar phase's e33, in C/m²": {"r²SCAN+rVV10": -0.07, "r²SCAN": -0.06, "PBEsol": -0.05, "LDA": -0.05, "HSE06": -0.07, "methods_agree_on_the_sign": "yes"}, "the polar phase's d33 with its plane clamped, in pm/V": {"r²SCAN+rVV10": -0.22, "r²SCAN": -0.19, "PBEsol": -0.17, "LDA": -0.19, "HSE06": -0.22, "methods_agree_on_the_sign": "yes"}, "the tetragonal phase's mean static permittivity": {"r²SCAN+rVV10": -10.2, "r²SCAN": 10.9, "PBEsol": -3.3, "LDA": 7.6, "HSE06": -3.8, "methods_agree_on_the_sign": "no", "note": "In at least one method the other case's tetragonal cell is far from its pure phase."}, "the monoclinic phase's mean static permittivity": {"r²SCAN+rVV10": -0.3, "r²SCAN": -0.2, "PBEsol": -0.2, "LDA": -0.2, "HSE06": -0.1, "methods_agree_on_the_sign": "too close to tell"}}, "r²SCAN+rVV10_structure_of_the_polar_phase": {"cell_A": [[10.506, 0.0, 0.0], [0.0, 10.105, 0.0], [0.0, 0.0, 10.15]], "fractional_positions": {"La": "0.9945 0.0068 0.0004; 0.2526 0.2525 0.9982", "Hf": "0.9817 0.9903 0.4974; 0.0140 0.7571 0.7507; 0.0149 0.7555 0.2483; 0.9841 0.4863 0.9995; 0.9813 0.4961 0.5031; 0.0135 0.2626 0.7403; 0.0103 0.2724 0.2701; 0.7639 0.9907 0.7472; 0.7642 0.9900 0.2497; 0.7367 0.7590 0.0010; 0.7335 0.7600 0.5008; 0.7647 0.4916 0.7514; 0.7646 0.4924 0.2481; 0.7282 0.2571 0.9973; 0.7283 0.2574 0.5004; 0.4821 0.9832 0.0022; 0.4820 0.9903 0.4991; 0.5169 0.7593 0.7496; 0.5178 0.7563 0.2532; 0.4891 0.4969 0.9976; 0.4824 0.4921 0.4992; 0.5149 0.2595 0.7488; 0.5171 0.2583 0.2513; 0.2652 0.9858 0.7490; 0.2668 0.9831 0.2538; 0.2357 0.7538 0.9991; 0.2316 0.7583 0.5002; 0.2659 0.4937 0.7470; 0.2658 0.4926 0.2486; 0.2358 0.2590 0.4977", "O": "0.8653 0.8549 0.8716; 0.8811 0.8550 0.6241; 0.8668 0.8560 0.3763; 0.8754 0.8451 0.1298; 0.9311 0.5888 0.8191; 0.8154 0.5920 0.5710; 0.9342 0.5853 0.3197; 0.8161 0.5832 0.0684; 0.8640 0.3527 0.8745; 0.8788 0.3577 0.6226; 0.8633 0.3571 0.3779; 0.8876 0.3413 0.1235; 0.9207 0.0976 0.7973; 0.8111 0.0865 0.5574; 0.9371 0.0873 0.3021; 0.7997 0.0905 0.0708; 0.6166 0.8940 0.8751; 0.6304 0.8953 0.6232; 0.6163 0.8939 0.3752; 0.6309 0.8942 0.1253; 0.6821 0.6593 0.8209; 0.5658 0.6602 0.5685; 0.6857 0.6581 0.3214; 0.5713 0.6581 0.0743; 0.6181 0.3959 0.8740; 0.6303 0.3950 0.6252; 0.6151 0.3951 0.3749; 0.6392 0.3901 0.1248; 0.6752 0.1579 0.8177; 0.5622 0.1599 0.5686; 0.6823 0.1601 0.3197; 0.5498 0.1624 0.0666; 0.3703 0.8531 0.8751; 0.3815 0.8553 0.6256; 0.3679 0.8521 0.3784; 0.3872 0.8406 0.1278; 0.4325 0.5966 0.8203; 0.3160 0.5903 0.5694; 0.4320 0.5898 0.3214; 0.3131 0.5833 0.0653; 0.3781 0.3675 0.8637; 0.3810 0.3529 0.6194; 0.3643 0.3540 0.3724; 0.3982 0.3714 0.1324; 0.4208 0.0972 0.8261; 0.3121 0.0874 0.5656; 0.4315 0.0885 0.3185; 0.3028 0.0522 0.0672; 0.1251 0.8823 0.8693; 0.1289 0.8964 0.6224; 0.1154 0.8936 0.3759; 0.1398 0.8763 0.1339; 0.1813 0.6551 0.8180; 0.0656 0.6605 0.5710; 0.1831 0.6583 0.3226; 0.0656 0.6544 0.0689; 0.1114 0.3949 0.8689; 0.1342 0.3933 0.6237; 0.1184 0.3989 0.3822; 0.1209 0.3894 0.1343; 0.1617 0.1440 0.8094; 0.0602 0.1679 0.5477; 0.1809 0.1622 0.2955"}}, "notes_on_the_results": {"doubts": ["In every method the tetragonal cell has distorted with the cell's own period, and only 27 to 30% of the Hf and Zr that could have eight bonds keep them. That can halve its permittivity.", "The tetragonal phase's ions don't respond linearly to fields of ±1 MV/cm in r²SCAN+rVV10, so its linear values may hold only for much smaller ones."]}, "run_times": ["one phase's search with PET-MAD, and its r²SCAN+rVV10 relaxations in our DFT code, 6 runs (95 atoms): 624 to 2,849 s each on 8 vCPUs (Intel Xeon).", "r²SCAN+rVV10 relaxations and responses to fields and strains, for 3 phases, in our DFT code (95 atoms): 5,463 s on 16 vCPUs (Intel Xeon).", "the phases relaxed again in r²SCAN, in our DFT code, with steps from PET-MAD (95 atoms): 497 s on 8 vCPUs (Intel Xeon).", "r²SCAN relaxations and responses to fields and strains, for 3 phases, in our DFT code (95 atoms): 3,621 s on 16 vCPUs (Intel Xeon).", "the phases relaxed again in PBEsol, in our DFT code, with steps from PET-MAD (95 atoms): 178 s on 8 vCPUs (Intel Xeon).", "PBEsol relaxations and responses to fields and strains, for 3 phases, in our DFT code (95 atoms): 1,354 s on 16 vCPUs (AMD EPYC).", "the phases relaxed again in LDA, in our DFT code, with steps from PET-MAD (95 atoms): 799 s on 8 vCPUs (Intel Xeon).", "LDA relaxations and responses to fields and strains, for 3 phases, in our DFT code (95 atoms): 1,634 s on 16 vCPUs (Intel Xeon).", "HSE06 relaxations and responses to fields and strains, for 3 phases, in our DFT code (95 atoms): 513 s on one H100."]}